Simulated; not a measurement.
{"formula": "Rb3Au2TlSb2", "space_group": "Pm", "property": "effective masses", "method": {"name": "r²SCAN+rVV10 without spin–orbit coupling or phonons, as the bare bands' conductivity masses, averaged over each edge's carriers at 300 K", "program": "The DFT code and BoltzTraP2 26.3.1", "known_error": "In our tests against HSE06 with spin–orbit coupling, r²SCAN's mean masses were 8% off for the electrons of 12 semiconductors and 13% off for the holes of nine, which were mostly too light."}, "notes": ["A carrier's mass is the harmonic mean over directions.", "The distance to the next band is the least at one k-point, among the states within 0.1 eV of the edge.", "Spin–orbit coupling on its heavy atoms can change the masses markedly.", "Coordinates of k are in the reciprocal axes of the conventional cell.", "The remaining notes are on the crystal's structure and ground state.", "Without spin–orbit coupling, a narrow gap in r²SCAN+rVV10 of a compound of Sb, Te, Hg or Tl can be too wide as well as too narrow."], "values": {"electron_mass_mₑ": 0.61, "electron_masses_by_direction_mₑ": {"at 7° from a": 0.41, "along b": 0.48, "at 7° from the normal to the ab plane": 2.4}, "electron_density_of_states_mass_mₑ": 0.72, "effective_density_of_conduction_states_at_300_K_per_cm3": 1.5e+19, "conduction_bottom_at": "Γ", "distance_to_the_next_conduction_band_eV": 0.73, "hole_mass_mₑ": 0.44, "hole_masses_by_direction_mₑ": {"along b": 0.31, "at 5° from [101]": 0.44, "at 11° from [10−1]": 0.72}, "hole_density_of_states_mass_mₑ": 0.45, "effective_density_of_valence_states_at_300_K_per_cm3": 7.7e+18, "valence_top_at": "zone-boundary point k = (0.5, 0.5, −0.5)", "distance_to_the_next_valence_band_eV": 1.01}, "structure": {"cell": {"a": 6.277, "b": 6.764, "c": 6.924, "beta": 110.29}, "sites": [["Rb", "1a", 0, 0, 0], ["Rb", "1a", 0.3733, 0, 0.6933], ["Rb", "1b", 0.0443, 0.5, 0.3027], ["Au", "2c", 0.5138, 0.2663, 0.1763], ["Tl", "1b", 0.6845, 0.5, 0.6156], ["Sb", "1a", 0.7734, 0, 0.4279], ["Sb", "1b", 0.269, 0.5, 0.8694]], "relaxed_in": "r²SCAN+rVV10", "starting_structure": "a calculated one from the Open Quantum Materials Database"}, "ground_state": {"method": "r²SCAN+rVV10", "program": "dft", "energy_above_hull_meV_per_atom": 42, "magnetic_order": "none"}, "run_times": {"this_property": ["r²SCAN+rVV10 single point with band energies, 6 runs (8 atoms, 80 k-points): from 17 s (bands at 62 k-points) to 33 s (bands at 140 k-points) on 16 vCPUs, summing to 2.4 min.", "BoltzTraP2, band interpolation and Boltzmann transport (8 atoms, 2 bands, 703 irreducible k-points): 20 s on 4 vCPUs (Intel Xeon).", "Together these used 39 vCPU-minutes."]}}